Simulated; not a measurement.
{"formula": "K2LiSnCl5", "space_group": "Cmc2_1", "property": "Mössbauer parameters", "of": {"nucleus": "119Sn"}, "method": {"name": "r²SCAN+rVV10", "program": "dft", "known_error": "In our tests its isomer shifts missed 27 measured ones by 0.12 mm/s on average, and its splittings were typically a quarter off, and too large for tin(II)."}, "notes": ["The parameters are for atoms at rest. Velocities are for the γ ray of 23.87 keV. The splitting has the sign of eQVzz, for the excited level's tabulated quadrupole moment Q of −132 mb (Stone, IAEA, INDC(NDS)-0833, 2021).", "The isomer shift is against CaSnO₃ or SnO₂, from the density at the nucleus by a straight line that is fitted to the measured shifts of 27 sites. How well it ranks similar crystals hasn't been tested.", "Spin–orbit coupling is left out, which can move the gradients at and beside Sn. In our tests it moved some heavy elements' by next to nothing, and Bi's in Bi₂Se₃ by over half.", "The remaining notes are on the crystal's structure and ground state.", "The gap of a halide in r²SCAN+rVV10 is typically 25 to 35% too narrow, by our tests."], "values": {"sites": {"Sn": {"isomer_shift_mm_per_s": 3.86, "quadrupole_splitting_mm_per_s": 1.28, "Vzz_1e21_V_per_m2": -14.9, "asymmetry": 0.49, "Vzz_axis": "towards a neighbouring Cl"}}}, "structure": {"cell": {"a": 4.227, "b": 18.195, "c": 12.779}, "sites": [["K", "4a", 0, 0.1021, 0], ["K", "4a", 0, 0.1519, 0.3627], ["Li", "4a", 0, 0.2376, 0.6053], ["Sn", "4a", 0, 0.4567, 0.2204], ["Cl", "4a", 0, 0.1005, 0.6141], ["Cl", "4a", 0, 0.2685, 0.01], ["Cl", "4a", 0, 0.3379, 0.3196], ["Cl", "4a", 0, 0.3557, 0.6779], ["Cl", "4a", 0, 0.4837, 0.9176]], "relaxed_in": "r²SCAN+rVV10", "starting_structure": "a calculated one from the Alexandria database"}, "ground_state": {"method": "r²SCAN+rVV10", "program": "dft", "energy_above_hull_meV_per_atom": 77, "magnetic_order": "none"}, "notes_on_the_results": {"notes": ["By Löwdin's projections, Sn's valence shell holds 1.88 s and 1.43 p electrons, of which the p orbital along the axis of Vzz holds 0.56 electrons, and the two across it 0.44 each on average. These counts move charge from anions to cations, so they compare only between sites with like neighbours, and to about 0.03 electron. In our tests an imbalance of under 0.2 electron followed the gradient poorly. In a few test crystals an s electron was worth about +3.6 mm/s of shift, and a p electron −0.4."]}, "run_times": {"this_property": ["r²SCAN+rVV10 single point with electric field gradients (18 atoms, 80 k-points): 20 s on 16 vCPUs (Intel Xeon).", "r²SCAN+rVV10 single point (18 atoms, 80 k-points): 25 s on 16 vCPUs (Intel Xeon).", "Together these used 12 vCPU-minutes."]}}